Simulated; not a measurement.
{"formula": "InGaTe3", "space_group": "Cc", "property": "orbital make-up of the electronic states", "method": {"name": "r²SCAN+rVV10, with Löwdin's projections of the states", "program": "our DFT code", "known_error": "In our tests on 61 crystals, our DFT code and VASP agreed within 0.05 eV on a centre and 1 point on a share nine times in ten, but another choice of orbitals often changes a share by 10 to 60% of itself, and typically moves a centre by 0.1 eV, or by 0.3 for an early metal's d and 0.7 for a metal's p."}, "notes": ["Our DFT code projects the states on free atoms' orbitals, made orthogonal by Löwdin's method, and our own script averages over energy, so counts and shares are approximate.", "A shell's centre is the mean energy of the middle 80% of its filled states, over all its element's atoms, and its marks are the means around their 10% and 90% points. Its count includes its share of the bonds, so a formally empty shell has one too.", "Energies are from the valence-band top, and states are counted down to −17 eV. A shell may have gaps between its marks, so its centre is a mean and needn't be a level. Weight in a distant band can pull a mark far out, and the centre too.", "The shares of the highest filled and the lowest empty state are means over any states that are degenerate with them. Those within 0.3 eV can differ, since a flatter band nearby can outweigh that state.", "The rest of the states lies in shells that aren't named, such as most elements' outer s, or in no orbital, as between the atoms.", "These states are calculated without spin–orbit coupling, which would split In 5p and Te 5p.", "The remaining notes are on the crystal's structure and ground state.", "Without spin–orbit coupling, a narrow gap in r²SCAN+rVV10 of a compound of Sb, Te, Hg or Tl can be too wide as well as too narrow.", "With spin–orbit coupling a gap in r²SCAN+rVV10 is usually too narrow, so it needn't be nearer the real one than the gap without."], "structure": {"cell": {"a": 7.439, "b": 12.891, "c": 7.454, "beta": 110.14}, "sites": [["In", "4a", 0, 0.0895, 0], ["Ga", "4a", 0.0264, 0.2515, 0.5003], ["Te", "4a", 0.1097, 0.4162, 0.3521], ["Te", "4a", 0.1444, 0.2715, 0.8813], ["Te", "4a", 0.18, 0.085, 0.4014]], "relaxed_in": "r²SCAN+rVV10", "starting_structure": "a calculated one, made by putting other elements into a structure from the Materials Project or the Crystallography Open Database and relaxing it with the learned potential PET-OMat"}, "values": {"filled_shells": {"In 5s": {"electrons_per_atom": 1.1, "centre_eV": -6.2, "lower_mark_eV": -11.4, "upper_mark_eV": -3.7}, "In 5p": {"electrons_per_atom": 1.7, "centre_eV": null, "lower_mark_eV": null, "upper_mark_eV": -1.5}, "Ga 4s": {"electrons_per_atom": 1.2, "centre_eV": -7.17, "lower_mark_eV": -12.0, "upper_mark_eV": -4.5}, "Ga 4p": {"electrons_per_atom": 1.9, "centre_eV": null, "lower_mark_eV": null, "upper_mark_eV": -1.7}, "Te 5s": {"electrons_per_atom": 1.7, "centre_eV": -11.04, "lower_mark_eV": -12.2, "upper_mark_eV": -6.5}, "Te 5p": {"electrons_per_atom": 4.2, "centre_eV": -2.56, "lower_mark_eV": -5.5, "upper_mark_eV": -0.7}}, "shares_within_0.3_eV_of_the_valence_band_top_percent": {"Te 5p": 93, "Ga 4p": 2, "In 5p": 1, "Te 5s": 1, "the rest": 2}, "shares_within_0.3_eV_of_the_conduction_band_bottom_percent": {"Te 5p": 41, "Ga 4s": 23, "In 5s": 11, "Ga 4p": 7, "In 5p": 6, "Te 5s": 6, "the rest": 6}, "shares_of_the_highest_filled_state_percent": {"Te 5p": 97, "Ga 4p": 1, "the rest": 2}, "shares_of_the_lowest_empty_state_percent": {"Te 5p": 35, "Ga 4s": 34, "In 5p": 11, "Ga 4p": 7, "Te 5s": 7, "In 5s": 1, "the rest": 5}}, "ground_state": {"method": "r²SCAN+rVV10", "program": "our DFT code", "energy_above_hull_meV_per_atom": 3, "magnetic_order": "none"}, "notes_on_the_results": {"notes": ["Part of In 5p lies far down, among the s bands, which pull its lower mark down to −11.5 eV, and can pull its centre too, which comes out at −4.58 eV, so neither is given as a value.", "Part of Ga 4p lies far down, among the s bands, which pull its lower mark down to −11.4 eV, and can pull its centre too, which comes out at −4.82 eV, so neither is given as a value."]}, "run_times": {"this_property": ["Our DFT code, r²SCAN+rVV10 single point with density of states (10 atoms, 4×4×4 k-mesh, 648-point k-mesh for the density of states): 57 s on 16 vCPUs (AMD EPYC)."]}}